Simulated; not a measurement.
{"formula": "C3H6S4", "space_group": "P2_1/c", "property": "Bader charges", "method": {"name": "r²SCAN+rVV10, with Bader's analysis of the density", "program": "our DFT code", "known_error": "In our tests on over 100 crystals, our DFT code's and VASP's mean charges of an element differed by 0.01 e in the median, and by about 0.3 e at most, in perchlorates, where our DFT code's match a calculation with all the electrons."}, "notes": ["Sites are numbered by element in the order of the structure's list, and are given only where an element's atoms differ by 0.05 e or more.", "A Bader charge is not an oxidation state: in a salt it's usually smaller, and in an alloy it also counts how the atoms share the space.", "Our own script averages the atoms' charges, and gives any maximum of the density on a bond between two like atoms of a non-metal or metalloid to those atoms.", "The remaining notes are on the crystal's structure and ground state.", "In a crystal of molecules, the gap in r²SCAN+rVV10 was typically 35 to 45% narrower than by G₀W₀ in our tests."], "structure": {"cell": {"a": 10.93, "b": 5.143, "c": 13.611, "beta": 125.39}, "sites": [["C", "4e", 0.0697, 0.2112, 0.4099], ["C", "4e", 0.2841, 0.0199, 0.6416], ["C", "4e", 0.4167, 0.736, 0.0443], ["H", "4e", -0.0041, 0.1247, 0.8591], ["H", "4e", 0.0042, 0.033, 0.387], ["H", "4e", 0.2251, 0.6634, 0.1018], ["H", "4e", 0.3176, 0.0284, 0.7342], ["H", "4e", 0.4044, 0.5774, 0.5764], ["H", "4e", 0.514, 0.7428, 0.0407], ["S", "4e", 0.1602, 0.2055, 0.0656], ["S", "4e", 0.1889, 0.1694, 0.3569], ["S", "4e", 0.2437, 0.7125, 0.8892], ["S", "4e", 0.4536, 0.0231, 0.6457]], "relaxed_in": "r²SCAN+rVV10", "starting_structure": "a measured one from the Crystallography Open Database"}, "values": {"mean_charges_e": {"C": -0.22, "H": 0.1, "S": 0.01}, "charges_of_unlike_sites_e": {"S1": 0.04, "S2": -0.02, "S3": -0.04, "S4": 0.07}, "mean_basin_volumes_Å3": {"C": 9.4, "H": 5.5, "S": 23.8}}, "ground_state": {"method": "r²SCAN+rVV10", "program": "our DFT code", "energy_above_hull_meV_per_atom": 104, "magnetic_order": "none"}, "notes_on_the_results": {"notes": ["The remaining notes are on the crystal's structure and ground state.", "Its volume ends 6% smaller than in the measured structure from which it began. The calculation leaves out thermal and zero-point expansion."]}, "run_times": {"this_property": ["Our DFT code, r²SCAN+rVV10 single point with Bader charges (52 atoms, 72 k-points): 35 s on 16 vCPUs (Intel Xeon)."]}}